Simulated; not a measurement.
{"formula": "Y6Ga2O", "space_group": "P2_1/c", "property": "relaxed structure and formation energy", "method": {"name": "r²SCAN", "program": "dft", "known_error": "On alloys and other crystals with few anions or none in our tests, it missed measured formation enthalpies by 0.05 eV per atom and volumes by 1.5% on average. Its competing phases and elements may have used one too. Put on one zero, their energies agreed within 0.13 meV per atom in nine of ten, but about one magnetic run in fifty ended in another state."}, "notes": ["A learned potential took the relaxation's first steps, and DFT finished it. No distortion of lower symmetry was looked for, except any that an order of spins or orbitals brings, so the crystal may be unstable against one.", "The hull is built from a list of measured and predicted phases of these elements, in the same method. Most of those were relaxed by a learned potential and then loosely by DFT, which in a few left the potential's cell as it was.", "In our tests the cohesive energies of 22 transition metals missed by 0.4 eV per atom on average, and a compound carries its elements' errors in proportion.", "The states at the Fermi level are averaged over about 0.1 eV.", "A label such as Y1 counts that element's sites, in the structure's order.", "The formation energy is relative to hcp Y (ferromagnetic in r²SCAN, unlike the real metal; the moments lower it by about 40 meV per atom), α-Ga and O₂ molecules.", "Our list of phases has no other structure of this formula, so none was compared.", "r²SCAN can give a metal moments that are too large, or that the real one lacks, and can choose the wrong order."], "structure": {"cell": {"a": 6.362, "b": 7.455, "c": 11.31, "beta": 123.22}, "sites": [["Y", "4e", 0.1284, 0.0305, 0.2472], ["Y", "4e", 0.215, 0.6931, 0.0547], ["Y", "4e", 0.3745, 0.169, 0.0537], ["Ga", "4e", 0.3051, 0.1091, 0.7494], ["O", "2a", 0, 0, 0]], "relaxed_in": "r²SCAN", "before_relaxation": {"source": "a calculated one from the Alexandria database", "space_group": "P2_1/c", "cell": {"a": 6.336, "b": 7.622, "c": 11.206, "beta": 123.29}, "sites": [["Y", "4e", 0.1352, 0.032, 0.2523], ["Y", "4e", 0.2081, 0.7009, 0.0559], ["Y", "4e", 0.3795, 0.1651, 0.0555], ["Ga", "4e", 0.3033, 0.112, 0.7449], ["O", "2a", 0, 0, 0]]}}, "values": {"formation_energy_eV_per_atom": -1.03, "energy_above_hull_meV_per_atom": 50, "cohesive_energy_eV_per_atom": 4.72, "band_gap_eV": 0.0, "states_at_fermi_level_per_eV_per_atom": 0.41, "unenhanced_sommerfeld_coefficient_mJ_per_K2_per_mol_of_atoms": 0.98, "density_g_per_cm3": 5.1, "volume_Å3_per_atom": 24.93, "magnetic_order": "ferromagnetic", "kind_of_order_is_decided_in_this_method": true, "net_moment_μB_per_formula_unit": 3.99, "dimensions_of_bonding": 3, "is_polar": false, "nearest_neighbours_Å": {"Y–O": 2.46, "Y–Ga": 2.91}, "neighbours": {"Y1": "1 O at 2.46 Å, 3 Ga (1 at 2.91, 1 at 2.97 and 1 at 3.73 Å) and 7 Y at 3.47 to 3.70 Å", "Y2": "1 O at 2.56 Å, 3 Ga (1 at 2.98, 1 at 3.00 and 1 at 3.27 Å) and 9 Y at 3.40 to 3.71 Å", "Y3": "1 O at 2.46 Å, 3 Ga (1 at 2.91, 1 at 2.98 and 1 at 3.25 Å) and 9 Y at 3.40 to 3.81 Å", "Ga": "9 Y (8 at 2.91 to 3.27 and 1 at 3.73 Å)", "O": "6 Y (4 at 2.46 and 2 at 2.56 Å) [OY₆ octahedron, angles 85 to 95°]"}, "lowest_mixture_of_other_formulas": [{"formula": "Y3Ga2", "space_group": "I4/mcm", "share_of_atoms": 0.556, "formation_energy_eV_per_atom": -0.653, "structure_is_from": "the Materials Project"}, {"formula": "Y", "share_of_atoms": 0.259}, {"formula": "Y2O3", "space_group": "Ia-3", "share_of_atoms": 0.185, "formation_energy_eV_per_atom": -3.871, "structure_is_from": "the Materials Project"}], "energy_above_that_mixture_meV_per_atom": 50}, "run_times": {"relaxation_and_ground_state": ["The learned potential PET-MAD, first guess at the structure, which DFT may not use (18 atoms): 12 s on 4 vCPUs (Intel Xeon).", "r²SCAN single point (18 atoms, 24 k-points, spin-polarised): 38 s on 4 vCPUs (AMD EPYC).", "r²SCAN single point, 38 runs: from 8 s (18 atoms, 72 k-points, light settings) to 1.8 min (36 atoms, 48 k-points, spin-polarised, light settings) on 16 vCPUs (AMD EPYC), summing to 29 min.", "r²SCAN relaxation, 3 runs (spin-polarised): from 57 s (18 atoms, 90 k-points, 5 steps) to 91 s (36 atoms, 48 k-points, 4 steps) on 16 vCPUs (AMD EPYC), summing to 3.8 min.", "r²SCAN single point with band energies, 3 runs (18 atoms, 192 k-points, spin-polarised): from 64 s (bands at 10 k-points) to 88 s (bands at 168 k-points) on 16 vCPUs (AMD EPYC), summing to 3.8 min.", "Together these used 9.9 vCPU-hours."]}}